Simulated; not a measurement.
{"formula": "Ba2Cu2ZrS5", "space_group": "C2/m", "property": "Seebeck coefficient against doping and temperature", "of": {"carriers": "electrons"}, "method": {"name": "Boltzmann equation at a constant relaxation time, on HSE06's bands with spin–orbit coupling, as our own script fitted them to its levels and r²SCAN's", "program": "Our DFT code and BoltzTraP2 26.3.1", "known_error": "In our tests on 16 doped crystals with gaps under 1 eV in r²SCAN, it missed 66 measured coefficients by 20 μV/K in the median, and nine in ten by under 70."}, "notes": ["BoltzTraP2 interpolated the bands from 217 k-points that symmetry leaves distinct, and misses further points near the edges by about 1 meV.", "Each mass is that of one parabolic band with as many electrons and the same conductivity or Seebeck coefficient. Those are of the electrons alone, and count the undoped crystal's own among them.", "While one sign of carrier conducts, the coefficient depends on how the relaxation time changes with energy, and not on its length. The second set of values has scattering in proportion to the density of states, which in doped crystals missed measurements by more, nearly always falling short, and sometimes had the wrong sign.", "Doping only moves the Fermi level in the static crystal's bands, which is crude at 10²¹ per cm³. Phonon drag and polarons are left out, and whether the crystal can be so doped or so heated isn't calculated.", "The remaining notes are on the crystal's structure and ground state.", "r²SCAN puts Cu's and Ag's filled d levels too high, so such a compound's gap is typically 0.6 to 1.1 eV too narrow, and can close."], "caution": "Some of these results are doubtful; see the notes after them.", "structure": {"cell": {"a": 13.687, "b": 3.954, "c": 9.175, "beta": 116}, "sites": [["Ba", "4i", 0.1784, 0, 0.701], ["Cu", "4i", 0.4496, 0, 0.7099], ["Zr", "2a", 0, 0, 0], ["S", "2d", 0, 0.5, 0.5], ["S", "4i", 0.1423, 0, 0.2995], ["S", "4i", 0.3906, 0, 0.0547]], "relaxed_in": "r²SCAN", "starting_structure": "a calculated one, made by putting other elements into a structure from the Materials Project or the Crystallography Open Database and relaxing it with the learned potential PET-OMat"}, "values": {"net_doping_per_cm3": [1e+18, 1e+19, 1e+20, 1e+21], "seebeck_coefficient_microvolt_per_K": {"300 K": [-469, -275, -116, -30], "600 K": [-577, -380, -198, -54], "900 K": [-533, -435, -244, -72]}, "seebeck_coefficient_with_scattering_by_density_of_states_microvolt_per_K": {"300 K": [-402, -211, -59, -38], "600 K": [-502, -306, -129, -64], "900 K": [-506, -372, -188, -81]}, "seebeck_coefficient_by_axis_microvolt_per_K": {"best conducting": {"300 K": [-476, -283, -125, -35], "600 K": [-591, -394, -211, -61], "900 K": [-588, -450, -258, -79]}, "second": {"300 K": [-451, -257, -91, 24], "600 K": [-534, -336, -148, 23], "900 K": [-370, -374, -182, 14]}, "third": {"300 K": [-457, -263, -96, 21], "600 K": [-540, -343, -153, 22], "900 K": [-247, -376, -185, 13]}}, "conductivity_over_relaxation_time_1e18_per_ohm_m_s": {"300 K": [0.046, 0.46, 4.2, 28], "600 K": [0.04, 0.4, 3.7, 27], "900 K": [0.041, 0.35, 3.4, 26]}, "conductivity_over_relaxation_time_by_axis_1e18_per_ohm_m_s": {"best conducting": {"300 K": [0.096, 0.96, 9.2, 78], "600 K": [0.09, 0.9, 8.8, 75], "900 K": [0.097, 0.85, 8.3, 72]}, "second": {"300 K": [0.033, 0.32, 2.5, 5.2], "600 K": [0.022, 0.22, 1.8, 4.7], "900 K": [0.019, 0.15, 1.3, 4.2]}, "third": {"300 K": [0.01, 0.099, 0.82, 1.8], "600 K": [0.0073, 0.072, 0.61, 1.6], "900 K": [0.0074, 0.051, 0.45, 1.5]}}, "undoped_seebeck_coefficient_microvolt_per_K": {"600 K": -144, "900 K": -112}, "undoped_seebeck_coefficient_with_scattering_by_density_of_states_microvolt_per_K": {"600 K": -237, "900 K": -244}, "undoped_seebeck_coefficient_by_axis_microvolt_per_K": {"best conducting": {"600 K": -393, "900 K": -331}, "second": {"600 K": 248, "900 K": 329}, "third": {"600 K": 339, "900 K": 235}}, "undoped_conductivity_over_relaxation_time_1e18_per_ohm_m_s": {"600 K": 0.00047, "900 K": 0.02}, "undoped_conductivity_over_relaxation_time_by_axis_1e18_per_ohm_m_s": {"best conducting": {"600 K": 0.00088, "900 K": 0.039}, "second": {"600 K": 0.00035, "900 K": 0.015}, "third": {"600 K": 0.00017, "900 K": 0.0063}}, "undoped_carriers_of_each_sign_per_cm3": {"600 K": 6800000000000000.0, "900 K": 3.4e+17}, "fermi_level_above_the_conduction_band_bottom_eV": {"300 K": [-0.07, -0.01, 0.08, 0.3], "600 K": [-0.21, -0.09, 0.05, 0.3], "900 K": [-0.37, -0.2, -0.01, 0.29]}, "conductivity_mass_in_electron_masses": {"300 K": [0.61, 0.62, 0.68, 1.0], "600 K": [0.71, 0.71, 0.76, 1.0], "900 K": [0.8, 0.81, 0.84, 1.1]}, "seebeck_mass_in_electron_masses": {"300 K": [0.82, 0.83, 0.93, 1.0], "600 K": [0.96, 0.96, 1.0, 0.91], "900 K": [0.99, 0.99, 1.0, 0.83]}, "highest_power_factor_over_relaxation_time_1e10_W_per_m_K2_s": {"300 K": 5.7, "600 K": 16, "900 K": 24}, "doping_at_that_power_factor_per_cm3": {"300 K": 2e+20, "600 K": 2e+20, "900 K": 3e+20}, "seebeck_coefficient_at_that_power_factor_microvolt_per_K": {"300 K": -85, "600 K": -139, "900 K": -162}, "with_a_coefficient_of_at_least_100_microvolt_per_K": {"highest_power_factor_over_relaxation_time_1e10_W_per_m_K2_s": {"300 K": 5.7}, "doping_at_that_power_factor_per_cm3": {"300 K": 1e+20}, "seebeck_coefficient_at_that_power_factor_microvolt_per_K": {"300 K": -100}}, "gap_of_these_bands_eV": 0.95}, "ground_state": {"method": "r²SCAN", "program": "our DFT code", "energy_above_hull_meV_per_atom": 0, "magnetic_order": "none"}, "repeats": [{"of": "Boltzmann transport at a constant relaxation time", "report": ["VASP repeated HSE06, without spin–orbit coupling and on a coarser k-mesh, at 34 of the fit's k-points, chiefly those near the carriers' band edges. Its levels near the edges there differ from our DFT code's by up to 3 meV, and the fit was made again with those differences added. What the finer mesh and the coupling do to the bands is still our DFT code's, and is unchecked. The interpolation, the sums and what is assumed of the scattering are the same for both codes.", "The bands then have a gap of 0.95 eV.", "At the same dopings, the Seebeck coefficients in μV/K are −469, −276, −116 and −30 at 300 K; −577, −381, −198 and −54 at 600 K; −531, −435, −245 and −72 at 900 K.", "Undoped, the coefficient is −146 at 600 K; −113 at 900 K.", "The doped conductivities over the relaxation time, in 10¹⁸/(Ω m s), are 0.046, 0.46, 4.2 and 28 at 300 K; 0.04, 0.39, 3.7 and 27 at 600 K; 0.041, 0.35, 3.3 and 26 at 900 K."], "run_times": {"this_calculation": ["Our DFT code, HSE06 single point with band energies, 6 runs (10 atoms, 16 k-points): from 10 s (bands at 6 k-points) to 14 s (bands at 5 k-points) on 16 vCPUs (AMD EPYC), summing to 74 s.", "BoltzTraP2, band interpolation and Boltzmann transport (10 atoms, 6 bands, 217 irreducible k-points): 4 s on 4 vCPUs (AMD EPYC).", "BoltzTraP2, band interpolation and search for valleys (10 atoms, 6 bands, 217 irreducible k-points): 3 s on 4 vCPUs (AMD EPYC)."]}}], "notes_on_the_results": {"notes": ["The bands are r²SCAN's, corrected by a fit to HSE06's own levels at 41 k-points. Near the edges the fit misses a point that is left out of it by about 8 meV, on average.", "The bands have a gap of 0.95 eV, against a gap of 0.33 eV in r²SCAN with spin–orbit coupling. HSE06 was made self-consistent on a thin k-mesh, which can widen a narrow gap by about 0.05 eV.", "Within 0.3 eV of their bottom, the conduction bands have minima at the zone-boundary point k = (1, 0, 0) (one valley). Here k is in the reciprocal axes of the conventional cell. Valleys with a barrier of under 15 meV between them count as one.", "The undoped crystal's own electrons and holes change the coefficient by 10 μV/K or more up to 10¹⁸ per cm³ at 900 K, and the second set's often at heavier doping and lower temperature too. Those values hang on the gap, and on giving electrons and holes the same relaxation time.", "The undoped values hang on the gap, and the coefficient above all on the assumption that electrons and holes have the same relaxation time. At 600 K they hold only for a perfect crystal, since a real one's defects can outnumber so few carriers. At 300 K the gap is too wide for the sums to give them.", "The values without an axis are for grains of all orientations side by side. In so low a symmetry the axes are the conductivity's principal ones, which are found anew at each doping and temperature. It can conduct under 5% as well along the third as it does at best, so the coefficient there is of little use, and a few carriers of the other sign can set it.", "The highest power factor is sought among the dopings of 10¹⁷ to 10²¹ per cm³ that give the coefficient the carriers' own sign, and leave the Fermi level within 0.5 eV of the gap. At 300 K its coefficient is under 100 μV/K in size, so the carriers' own conduction of heat would leave a poor thermoelectric."]}, "run_times": {"this_property": ["Our DFT code, r²SCAN+SOC single point with band energies, 6 runs (10 atoms, 108 k-points): from 15 s (bands at 11 k-points) to 41 s (bands at 113 k-points) on 16 vCPUs (AMD EPYC), summing to 2.2 min.", "Our DFT code, HSE06+SOC single point with band energies, 2 runs (10 atoms, 24 k-points, light settings): 77 s (bands at 12 k-points) and 1.7 min (bands at 18 k-points) on 16 vCPUs (AMD EPYC).", "BoltzTraP2, band interpolation and Boltzmann transport (10 atoms, 6 bands, 217 irreducible k-points): 5 s on 4 vCPUs (AMD EPYC).", "BoltzTraP2, band interpolation and search for valleys (10 atoms, 6 bands, 217 irreducible k-points): 4 s on 4 vCPUs (AMD EPYC)."]}}